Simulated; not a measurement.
{"formula": "Mn4FeGe3", "space_group": "P-31m", "property": "plasma frequency and Fermi velocity", "method": {"name": "r²SCAN", "program": "The DFT code and BoltzTraP2 26.3.1", "known_error": "In our tests on 28 metals, its plasma frequencies missed the measured ones by 13% in the median and were mostly too high, most of all in the magnets Fe and FeSn, at 1.7 and 2.6 times the measured."}, "notes": ["BoltzTraP2 interpolated the bands from 126 irreducible k-points. The sums over the Fermi surface are at 300 K, without spin–orbit coupling. The plasma frequency is Drude's, unscreened. All electrons are taken to have one mean free path λ, which isn't calculated. Correlations that make electrons heavier are left out.", "These are the figures of the magnetic order that is given, and can change much with that order.", "The remaining notes are on the crystal's structure and ground state.", "r²SCAN can give a metal moments that are too large, or that the real one lacks, and can choose the wrong order.", "r²SCAN's large moments on Mn made several metals' volumes over 5% too large in our tests."], "values": {"plasma_frequency_eV": 2.69, "rms_fermi_velocity_1e5_m_per_s": 3.16, "resistivity_times_mean_free_path_1e-16_ohm_m2": 26.6, "lowest_plasma_frequency_eV": 2.61, "highest_plasma_frequency_eV": 2.84, "resistivity_times_mean_free_path_along_best_axis_1e-16_ohm_m2": 23.1, "resistivity_times_mean_free_path_along_worst_axis_1e-16_ohm_m2": 28.8, "spin_polarisation_of_current_percent": 45}, "structure": {"cell": {"a": 7.196, "c": 4.946}, "sites": [["Mn", "2c", "1/3", "2/3", 0], ["Mn", "6k", 0.2422, 0, 0.2501], ["Fe", "2d", "1/3", "2/3", 0.5], ["Ge", "6k", 0.3939, 0, 0.7448]], "relaxed_in": "r²SCAN", "starting_structure": "a calculated one from the Materials Project"}, "ground_state": {"method": "r²SCAN", "program": "dft", "energy_above_hull_meV_per_atom": 0, "magnetic_order": "ferromagnetic"}, "notes_on_the_results": {"notes": ["The plasma frequency is 2.61 eV in the ab plane and 2.84 along c, with a root mean square of 2.69.", "The resistivity times λ is 28.8 × 10⁻¹⁶ Ω m² in the ab plane and 23.1 along c, with a harmonic mean of 26.6.", "The mean plasma frequency is 2.29 eV for the majority spin and 1.40 eV for the minority spin, which add in squares. In these sums the two spins have 0.17 and 0.22 states per eV and atom, with root-mean-square velocities of 4.05 and 2.21 × 10⁵ m/s. With one relaxation time, the current's spin polarisation is 45%, in favour of the majority spin."]}, "run_times": {"this_property": ["r²SCAN single point with band energies, 3 runs (16 atoms, 490 k-points, spin-polarised): from 26 s (bands at 64 k-points) to 99 s (bands at 320 k-points) on 16 vCPUs (AMD EPYC), summing to 3.0 min.", "BoltzTraP2, band interpolation and Boltzmann transport, 2 runs (16 atoms): 6 s (13 bands, 64 irreducible k-points) and 7 s (14 bands, 126 irreducible k-points) on 4 vCPUs (Intel Xeon).", "Together these used 48 vCPU-minutes."]}}